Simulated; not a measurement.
{"formula": "Ag3CoF6", "space_group": "Immm", "property": "band gap", "method": {"name": "HSE06, without phonons or spin–orbit coupling, but for the values that name the coupling", "program": "dft", "known_error": "In our tests on eight compounds of Cr, Fe, Co or Ni without moments, HSE06's gap was always wider than the measured one, by 0.5 to 2.3 eV, about as much as it lay above plain r²SCAN's."}, "notes": ["If this gap lies between the filled and the empty d levels of Co, HSE06 may overstate it, since in pyrite it sets such levels over 1 eV farther apart than GW does (Zhang and Jiang, 2021, Front. Chem. 9, 747972).", "Coordinates of k are in the reciprocal axes of the conventional cell."], "structure": {"cell": {"a": 5.41, "b": 6.255, "c": 8.271}, "sites": [["Ag", "2a", 0, 0, 0], ["Ag", "4j", 0.5, 0, 0.2797], ["Co", "2c", 0.5, 0.5, 0], ["F", "4i", 0, 0, 0.2776], ["F", "8n", 0.2572, 0.295, 0]], "relaxed_in": "r²SCAN+U (U = 2.3 eV on Co)", "starting_structure": "a calculated one from the Open Quantum Materials Database"}, "values": {"band_gap_eV": 2.58, "gap_type": "indirect", "valence_top_at": "zone-boundary point k = (0, 0.5, 0.5)", "conduction_bottom_at": "Γ", "least_direct_gap_eV": 3.14, "least_direct_gap_at": "Γ", "band_gap_with_spin_orbit_eV": 2.55}, "ground_state": {"method": "r²SCAN+U", "program": "dft", "energy_above_hull_meV_per_atom": 92, "band_gap_eV": 1.26, "magnetic_order": "none"}, "notes_on_the_results": {"notes": ["The gap with spin–orbit coupling is HSE06's, less the 0.03 eV that the coupling takes from the gap in r²SCAN on this structure.", "The remaining notes are on the crystal's structure and ground state.", "The crystal's relaxation began in space group Fm-3m with 10 atoms in the primitive cell, and didn't keep that symmetry.", "The crystal lies 92 meV per atom above another structure of this formula, one from Alexandria in space group P2_1/c."]}, "run_times": {"this_property": ["HSE06 single point with band energies (10 atoms, 5×5×5 k-mesh, bands at 6 k-points): 26 s on 16 vCPUs (AMD EPYC).", "r²SCAN single point, 2 runs (10 atoms): 3 s (72 k-points) and 5 s (288 k-points) on 4 vCPUs (AMD EPYC).", "r²SCAN single point with band energies, 2 runs (10 atoms, 72 k-points): 5 s (bands at 73 k-points) and 5 s (bands at 9 k-points) on 4 vCPUs (AMD EPYC).", "r²SCAN+SOC single point with band energies (10 atoms, 72 k-points, with a search for the band edges over many further k-points): 11 s on 16 vCPUs (AMD EPYC).", "Together these used 11 vCPU-minutes.", "Of these, the runs added for a hybrid functional (methods run: HSE06) used 6.9 vCPU-minutes.", "Of these, the runs added for a study of the band edges with spin–orbit coupling (methods run: r²SCAN, r²SCAN+SOC) used 4.1 vCPU-minutes.", "A calculation may also rest on runs that weren't added for it."]}}